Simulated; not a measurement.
{"property": "adsorption energy", "adsorbate": "NH3", "adsorbate_name": "ammonia", "adsorbate_formula": "H3N", "surface": "bare monoclinic ZrO₂(001)", "series": ["Adsorption of the hydrides of C, N, O and F on bare monoclinic ZrO₂(001), changing the element", "Adsorption of NHx on bare monoclinic ZrO₂(001), changing the number of H", "Adsorption of NH3 on monoclinic ZrO₂(001), changing how the surface is ended"], "definition": "The energy of the slab with one adsorbate, less those of the relaxed clean slab and the free adsorbate, so that a negative one means binding. It has no zero-point, thermal or spin–orbit term.", "method": "Plane-wave PAW DFT, with a dipole correction and Gaussian smearing of 0.01 eV, extrapolated to none. r²SCAN+rVV10 relaxed the slabs at a cutoff of 570 eV with the Γ point. rev-vdW-DF2, RPBE-D3, HSE06-D3 and ωB97M-V are self-consistent single points on those structures, at 510 eV (570 for ωB97M-V). D3 is the dftd3 library's, with zero damping for RPBE and Becke–Johnson damping for HSE06. The free adsorbate is in a box, at Γ. The DFT code's cutoffs are the middle of a smooth edge, and its single points have its search for lower electronic states. The slab's runs have no spin, and that with the adsorbate was tested for a magnetic state.", "slab": "The slab was cut from the bulk crystal, with 4 trilayers, of which the lowest is held. Its back is bare and relaxed. Its cell has 64 O and 32 Zr, and one adsorbate on one side, which is 0.93 per nm².", "search": "The learned potential PET-MAD with D3 proposed poses from 80 starts and 48 further moves. DFT took a few steps in 10 trials, and went on to relax 1. The search was for the whole molecule, and didn't look for its reactions, whose products may lie much lower. Starts were put in contact, so a barrier may lie between the gas and a structure here.", "known_errors": "Against 25 measured energies of small molecules on bare MgO, TiO₂ and ZnO, r²SCAN+rVV10 passed our check. It missed them by 0.12 eV on average (20% of their mean), always binding too strongly, and changes between like cases by 0.08 eV (23%). The other methods' errors in the energies were 9% in rev-vdW-DF2, 17% in RPBE-D3, 24% in HSE06-D3 and 19% in ωB97M-V. In 76 adsorptions of molecules on silicon and, less often, its oxide and nitride, mostly weak ones, the mean differences from our values corrected to CCSD(T) were 8% (0.05 eV) for r²SCAN+rVV10, 10% for rev-vdW-DF2, 12% for ωB97M-V, 15% for RPBE-D3 and 17% for HSE06-D3. In 70 random cases, two searches that were at least as thorough as this one differed by over 0.05 eV in five (by up to 1.2 eV, or about 50%), and in a sixth only one of them found a minimum with the molecule whole. So a lower structure is missed in a few per cent or more. In 25 cases, 1.3 to 2 times the area moved the energy by 0.02 eV on average (1%), and 0.19 at most. In 27 cases on nine crystalline faces, a slab half as thick again moved it by 0.01 eV on average (1%) and 0.08 at most, but on rutile TiO₂(110) the thickness moved it by up to 0.3 eV (12%).", "notes": ["The energies here count from a higher, metastable form."], "adsorption_energy_eV": {"r²SCAN+rVV10": -1.51, "rev-vdW-DF2": -1.35, "RPBE-D3": -1.23, "HSE06-D3": -1.48, "ωB97M-V": -1.53}, "agreement": "The 5 functionals agree on the sign. They span 0.30 eV, or 20% of r²SCAN+rVV10's value.", "log10_of_the_desorption_rate_per_s": {"about": "Only an estimate, which takes the binding energy for the barrier. Its prefactor of 1e15 per second is assumed, and could be off by two or three powers of ten. Each 0.1 eV of error in the energy is about another, and r²SCAN+rVV10 mostly binds too strongly, so the true rate is probably higher, and may lie outside the range. A reaction may come first.", "150 °C": {"r²SCAN+rVV10": -3, "range_over_the_functionals": [-3, 0]}, "300 °C": {"r²SCAN+rVV10": 2, "range_over_the_functionals": [2, 4]}}, "in_r²SCAN+rVV10": {"geometry": {"about": "A bond here is a distance within 0.4 Å of the sum of two covalent radii, or 0.3 Å with H.", "binding": "Its N is bonded to 1 Zr of the surface. It donates 1 hydrogen bond.", "bonds_to_the_surface": {"adsorbate N (which had bonds to 3 H) to surface Zr (which had bonds to 5 O)": {"ang": [2.39], "bond_index_ICOBI": [0.37]}}, "hydrogen_bonds_ang": [{"adsorbate N–H···O": 2.15}], "height_of_its_lowest_N_over_the_outermost_O_ang": 1.25, "its_most_changed_bonds_free_and_adsorbed_ang": {"N–H": [[1.013, 1.023], [1.013, 1.019], [1.013, 1.016]]}, "angles_free_and_adsorbed_deg": {"at its bonded N": [[106.4, 106.5, 106.5], [107.1, 107.7, 109.4]]}, "largest_move_in_the_slab_but_for_H_ang": {"O": 0.12}, "shortest_distance_to_its_periodic_images_ang": 8.74}, "parts_of_the_energy_eV": {"straining_the_slab": 0.17, "straining_the_adsorbate": 0.01, "joining_the_two_in_those_shapes": -1.69}, "rVV10's_term_within_the_whole_eV": -0.16, "bader_charges_e": {"net_on_the_adsorbate's_atoms": 0.07, "at_its_closest_bonds_before_and_after": {"adsorbate N (which had bonds to 3 H)": [-1.05, -1.2], "surface Zr (which had bonds to 5 O)": [2.61, 2.64]}}, "dipole_of_the_free_adsorbate_debye": 1.5, "shift_of_the_vacuum_level_on_adsorption_eV": -0.7, "vibrations": {"about": "Harmonic and unscaled. The slab is fixed. Modes against the surface are rough, and those under 100 cm⁻¹ aren't listed.", "free_per_cm": [3594, 3594, 3467, 1668, 1667, 1039], "adsorbed_per_cm": [3542, 3480, 3355, 1662, 1626, 1223, 661, 561, 314, 254, 157, 114], "change_of_zero_point_energy_on_adsorption_eV": 0.12}, "structure": {"about": "In Å, from the slab's nearest atom, with z along the outward normal.", "cell_ang": [[10.255, 0.0, 0.0], [0.0, 10.464, 0.0], [0.0, 0.0, 27.0]], "adsorbate": ["N 0.37 2.78 1.11", "H 0.94 3.16 1.85", "H -0.60 3.01 1.30", "H 0.49 1.76 1.13"], "nearest_atoms_of_the_slab": ["O 0.00 0.00 0.00", "Zr 1.16 3.90 -0.85", "O -2.38 2.65 -0.26", "O -0.03 5.32 -0.02", "O 2.84 2.65 -0.32", "Zr -1.19 1.28 -1.14", "O 0.38 2.40 -2.03", "Zr 1.22 -1.30 -0.92", "O 2.49 -0.03 -1.71", "Zr -3.93 3.94 -0.92"]}}, "orbital_levels_from_the_vacuum_eV": {"about": "A thin slab's edges differ from a thick crystal's, and may be those of either face. An empty level within 1.2 eV of the vacuum is left out.", "r²SCAN+rVV10": {"clean_slab_over_the_whole_zone": {"highest_filled": -7.34, "lowest_empty": -3.36}, "free_adsorbate": {"highest_filled": -6.49}, "with_the_adsorbate_on_the_mesh": {"highest_filled": -6.65, "lowest_empty": -2.66, "shares_of_those_on_the_adsorbate": [0.0, 0.0]}}, "HSE06": {"clean_slab_over_the_whole_zone": {"highest_filled": -8.05, "lowest_empty": -2.99}, "free_adsorbate": {"highest_filled": -7.36}, "with_the_adsorbate_on_the_mesh": {"highest_filled": -7.36, "lowest_empty": -2.28, "shares_of_those_on_the_adsorbate": [0.0, 0.0]}}}, "runs_below": "They are those on the slab with its adsorbate, and any that ran out of memory. The references' had like inputs, and are left out with their warnings. The first steps were stopped after six on purpose, which the DFT code can call a failure.", "run_times": ["search for poses with the learned potential PET-MAD-S 1.6.0 and D3 (100 atoms): 854 s on 16 vCPUs (AMD EPYC).", "r²SCAN+rVV10 first steps from several poses in the DFT code, 3 runs (100 atoms): 94 to 238 s each on 8 vCPUs (AMD EPYC).", "r²SCAN+rVV10 relaxation (100 atoms): 35 s on 8 vCPUs (AMD EPYC).", "r²SCAN+rVV10 forces at displaced structures, for vibrations, in the DFT code (100 atoms): 385 s on 8 vCPUs (AMD EPYC).", "r²SCAN+rVV10 single point (100 atoms): 149 s on 8 vCPUs (AMD EPYC).", "rev-vdW-DF2 and RPBE single points (100 atoms): 37 s on 8 vCPUs (AMD EPYC).", "HSE06 single point (100 atoms): 20 s on one H200.", "ωB97M-V single point (100 atoms): 23 s on one H200."]}